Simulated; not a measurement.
{"title": "Selective deposition: the packing of a layer of SiMe₂(C₂H₄CF₃)(NMe₂) [(dimethylamino)dimethyl(3,3,3-trifluoropropyl)silane] on bare Mo(110)", "series": [{"series": "Selective deposition: a layer of SiMe₂(C₂H₄CF₃)(NMe₂) [(dimethylamino)dimethyl(3,3,3-trifluoropropyl)silane] on each surface", "what_changes": "the surface"}, {"series": "Selective deposition: a layer of each inhibitor on bare Mo(110)", "what_changes": "the inhibitor"}], "layer": "a layer of SiC₇H₁₅NF₃ from SiMe₂(C₂H₄CF₃)(NMe₂), held by C–Mo and N–Mo bonds", "equation": "SiMe₂(C₂H₄CF₃)(NMe₂) → SiC₇H₁₅NF₃* + ½ H₂", "notation": "A star marks what is bound to the surface.", "method": {"slab": "The slab was cut from the bulk crystal, with 4 atomic layers. The lowest 2 are held at the bulk's places. Its pattern was then repeated in a wider cell. For this record DFT relaxed all but the 44 held atoms of the slab's 88 (Mo₈₈), in a periodic cell of 12.96 by 13.34 Å at 117° (1.54 nm²) that is 27.5 Å high.", "dft": "Plane-wave PAW DFT, with a cutoff of 570 eV (around which the plane waves fade out), a 2×2 mesh of k-points shifted from Γ by 0.5 and 0.5 of a step, Gaussian smearing of 0.2 eV and a dipole correction. Each gas is one molecule in a box, at the same cutoff. Structures were converged on r²SCAN+rVV10's own forces, nearly always to 0.04 eV/Å, and to 0.1 unless a doubt says otherwise, by our optimiser, in which a learned potential only chooses the next point. Each energy is then a single point with a search for lower electronic states, magnetic ones included. The values in optB88-vdW, rev-vdW-DF2 and RPBE are such single points on r²SCAN+rVV10's structures, and not those methods' own minima or saddles. RPBE has no dispersion term, so can put a state that dispersion binds, as it does a large adsorbed molecule, far too high.", "form": "Its form is the product of a first reaction on the clean face: scission of one of its C–H bonds. Our rule on r²SCAN+rVV10's rates picked it as the likeliest to last, of the forms that were calculated. The hydrogen that it leaves on the face is taken to go as H₂, with no barrier calculated. The fragment may well go on to lose more, which this layer leaves out.", "search": "Molecules were added one at a time, from 405 starts in all, which the potential PET-MAD (PET-MAD-S 1.6, learned from r²SCAN without spin), with D3(BJ) added, relaxed and ranked. The molecules could change their sites, and evenly spaced starts were tried too. The best were also annealed from 450 K with a second learned potential. At each listed coverage DFT took a few steps from the best few of each search, and relaxed the lowest. A lower packing may exist."}, "known_errors": ["This method's transition states missed our check against measurements: r²SCAN+rVV10 put 18 of 19, mostly of small molecules on silicon and metals, lower against the gas than experiments do, and was off by 0.38 eV on average (76% of their mean size, or 3.7 decades in a rate at 250 °C), and rev-vdW-DF2 by 0.30 eV (59%). A second check judged r²SCAN+rVV10's mean errors by pass marks that we fixed beforehand. Its measurements are mostly of small molecules, and its desorptions mostly of weakly bound ones, near 200 K. The 55 free-energy barriers to desorption from metals were 22% off, mostly too high, which passes, but is no better than guessing one value for all (rev-vdW-DF2 was 30% off, mostly too low, and misses). Without Au and Ag r²SCAN+rVV10's error is 32%, which would miss. The 31 on bare oxides and graphite were 18% off, which passes (rev-vdW-DF2 was 29% off, and misses). The 20 prefactors of desorption were 1.5 decades off, mostly too high, which only just passes, but is no better than guessing one value for all. The 16 free-energy barriers to a first reaction on metals were 26% off, mostly too low, which misses (rev-vdW-DF2 was 26% off, mostly too low, and misses). The 14 free-energy barriers to a layer's decomposition on metals were 51% off, mostly too high, which misses, and is no better than guessing one value for all (rev-vdW-DF2 was 50% off, and misses). The worst was four times too high, in a perfect layer that left its fragments no free site, and 3 more layers gave no value. The 10 chances that a precursor reacts at a collision were 4.2 decades off, too high in 8, which misses, and is no better than guessing one value for all (rev-vdW-DF2 was 4.0 decades off, too high in 8, and misses). About half of those references are our estimates from the dose that saturates a face, whereas the calculation is for its best site. The 12 chances that H₂ or CH₄ reacts at a collision with a metal were 1.6 decades off, too high in 12, which passes (rev-vdW-DF2 was 1.0 decades off, too high in 10, and passes). The 43 full layers' densities were 27% off, which misses. On metals the outcome was right for 42 of 43 molecules that react on heating, and 18 of 27 that leave whole, which misses. Another 5 of its slowest cases hadn't ended. No rate was checked for a precursor of Mo, Ru or Hf, on a native oxide, or for any precursor on a layer.", "Of 30 random early layers that were searched again, twice as hard and from another seed, 28 (nine on conductors) were compared in r²SCAN+rVV10, as the other two had since been given another form. The full layer's count changed in 10 (36%), by one molecule in seven and by two in three, so its density is rough. At the same coverage the mean energy of adding moved by 0.05 eV on average (4% of its mean size), either way. The first molecule's moved by over 0.1 eV in five, and by 0.69 eV (32%) at most.", "Every molecule takes one form, that of the first on the clean face, and counts only if it lies about as close to the face as that. Later reactions, such as further bonds to the face or cross-links, are left out, as are the barriers to adding each molecule. The cell holds a whole number of molecules, so the density comes in steps of 0.65 per nm². A real layer has disorder and gaps that so small a cell can't show.", "Energies are electronic ones, extrapolated to no smearing, with no zero-point, thermal or entropy terms and no spin–orbit coupling. They hold for this slab and coverage, and the slab's size wasn't varied for this case.", "These are calculated steps on ideal slabs, and no forecast of whether or where a film grows, even where the methods agree. A rule that we built on such steps called 22 of 50 published cases of selective deposition rightly (44%), where always saying “no selectivity” gets 25."], "coverages": {"about": "An energy of adding is the equation's, for each molecule that was added since the row before, and is negative where that is favourable. Heights are those of each molecule's top atom above the clean face's four highest heavy atoms. The hidden share and the widest opening (a circle's diameter) are of the molecules' van der Waals spheres, seen from straight above. The spacing is the mean distance to the nearest molecule's foot. Charges are Bader's, for each molecule's largest fragment. All but the energies are r²SCAN+rVV10's.", "in_order": [{"molecules": 0, "per_nm2": 0.0, "dipole_e_Å": 0.1, "work_function_eV": 4.76}, {"molecules": 1, "per_nm2": 0.7, "energy_of_adding_eV": {"r²SCAN+rVV10": -1.74, "rev-vdW-DF2": -1.51, "optB88-vdW": -1.52, "RPBE": 0.52}, "bonds_to_the_face": {"C–Mo": {"for_each_molecule": 3.0, "mean_Å": 2.39}, "N–Mo": {"for_each_molecule": 1.0, "mean_Å": 2.39}}, "heights_Å": [5.4], "spacing_Å": 13.0, "hidden_share": 0.36, "widest_opening_Å": 7.4, "charge_e": -0.69, "dipole_e_Å": 0.81, "work_function_eV": 3.93}, {"molecules": 2, "per_nm2": 1.3, "bonds_to_the_face": {"Si–Mo": {"for_each_molecule": 1.0, "mean_Å": 3.19}, "C–Mo": {"for_each_molecule": 3.0, "mean_Å": 2.39}, "N–Mo": {"for_each_molecule": 1.0, "mean_Å": 2.44}}, "heights_Å": [5.5, 5.5], "spacing_Å": 5.5, "hidden_share": 0.72, "widest_opening_Å": 4.2, "charge_e": -0.72, "dipole_e_Å": 1.11, "work_function_eV": 3.57}, {"molecules": 3, "per_nm2": 2.0, "is": "the full layer", "bonds_to_the_face": {"C–Mo": {"for_each_molecule": 2.3, "mean_Å": 2.36}, "N–Mo": {"for_each_molecule": 1.0, "mean_Å": 2.44}}, "heights_Å": [6.2, 6.4, 7.2], "spacing_Å": 6.7, "hidden_share": 0.94, "widest_opening_Å": 1.2, "charge_e": -0.69, "dipole_e_Å": 0.85, "work_function_eV": 3.88}, {"molecules": 4, "per_nm2": 2.6, "is": "one more than the full layer", "bonds_to_the_face": {"C–Mo": {"for_each_molecule": 3.0, "mean_Å": 2.41}, "N–Mo": {"for_each_molecule": 0.8, "mean_Å": 2.49}}, "heights_Å": [7.4, 7.5, 7.9, 8.2], "spacing_Å": 5.6, "hidden_share": 1.0, "widest_opening_Å": 0.2, "charge_e": -0.71, "dipole_e_Å": 0.88, "work_function_eV": 3.82}]}, "full_layer": {"criterion": "By our own criterion the layer is full once further molecules would each gain over 1.1 eV less than the first, on average. That is, roughly and within bounds of our own, how much more weakly a molecule could bind and still be taken up and stay at 200 °C.", "molecules": 3, "per_nm2": 2.0, "count_by_each_method_among_the_listed_coverages": {"r²SCAN+rVV10": 3, "rev-vdW-DF2": 3, "optB88-vdW": 3, "RPBE": 3}}, "values": [{"quantity": "the energy of adding the first molecule", "eV": {"r²SCAN+rVV10": -1.74, "rev-vdW-DF2": -1.51, "optB88-vdW": -1.52, "RPBE": 0.52}, "agreement": "The slab's 3 methods with dispersion agree on the sign, and span 0.23 eV, or 13% of r²SCAN+rVV10's value. RPBE, without dispersion, has the opposite sign to r²SCAN+rVV10."}, {"quantity": "the mean energy of adding a molecule, up to the full layer", "eV": {"r²SCAN+rVV10": -1.48, "rev-vdW-DF2": -1.28, "optB88-vdW": -1.39, "RPBE": 0.95}, "agreement": "The slab's 3 methods with dispersion agree on the sign, and span 0.20 eV, or 14% of r²SCAN+rVV10's value. RPBE, without dispersion, has the opposite sign to r²SCAN+rVV10."}], "notes": ["On a 3×3 mesh of k-points, r²SCAN+rVV10 moves the first molecule's energy by -0.01 eV (1%).", "On a 3×3 mesh of k-points, r²SCAN+rVV10 moves the full layer's mean energy by -0.01 eV (1%)."], "structure": {"about": "The full layer as r²SCAN+rVV10 relaxed it, in Å, without the hydrogens on carbon. The vacuum lies along +z.", "cell_in_the_plane": [[12.96, 0.0], [-6.1, 11.86]], "molecules": ["Si 0.01 11.98 15.74; C -0.60 11.29 17.38; C -1.37 11.77 14.50; F -1.58 16.07 18.07; C -0.56 15.21 17.83; F 0.58 15.89 18.07; F -0.64 14.24 18.76; C -0.62 14.67 16.43; C 0.57 13.74 16.12; C 2.71 11.54 15.74; N 1.44 11.00 15.19; C 1.33 9.62 15.70", "Si 7.25 7.94 15.72; C 6.61 7.22 17.33; C 5.85 7.96 14.49; F 6.43 12.08 18.43; C 7.32 11.13 18.04; F 8.54 11.71 18.06; F 7.32 10.19 19.01; C 6.97 10.55 16.70; C 8.04 9.57 16.21; C 9.85 7.14 15.73; N 8.55 6.82 15.10; C 8.24 5.42 15.46", "Si 0.04 3.69 15.67; C 1.14 2.30 16.23; C -1.16 3.31 14.30; F -3.83 2.46 18.90; C -2.85 3.37 18.72; F -3.45 4.59 18.71; F -2.07 3.33 19.81; C -2.09 3.11 17.45; C -1.01 4.15 17.18; C 0.58 6.40 15.85; N 1.02 5.15 15.20; C 2.43 4.97 15.61"], "atoms_of_the_face_that_they_are_bonded_to": "Mo 6.03 6.48 12.58; Mo 1.54 10.84 12.73; Mo 0.84 5.42 12.78; Mo 5.35 1.07 12.65; Mo -1.20 10.26 12.60; Mo -1.84 4.86 12.56; Mo 8.78 7.02 12.70; Mo 0.36 2.73 12.61; Mo 6.49 9.15 12.67; Mo 10.67 2.12 12.63"}, "run_times": ["search for a layer's packing with the learned potential PET-MAD and D3(BJ), 5 runs (115 to 223 atoms): 252 to 1,318 s each on 32 vCPUs (Intel Xeon).", "r²SCAN+rVV10 relaxation, with the learned potential PET-MAD choosing the steps, 3 runs (88 to 142 atoms): 237 to 1,045 s each on 16 vCPUs (Intel Xeon).", "r²SCAN+rVV10 single point, with a search for lower electronic states, 8 runs (88 to 223 atoms): 887 to 4,847 s each on 16 vCPUs (AMD EPYC, Intel Xeon).", "anneals by molecular dynamics, and relaxations with a learned potential, and not DFT, 5 runs (115 to 223 atoms): 131 to 208 s each on one shared H100.", "r²SCAN+rVV10 start of a relaxation, with the learned potential PET-MAD choosing the steps, 25 runs (115 to 223 atoms): 301 to 1,682 s each on 16 vCPUs (AMD EPYC, Intel Xeon).", "r²SCAN+rVV10 relaxation of a molecule in the DFT code, with the learned potential PET-MAD choosing the steps (28 atoms): 81 s on 16 vCPUs (Intel Xeon).", "r²SCAN+rVV10 single point of a molecule in the DFT code, with a search for lower electronic states (28 atoms): 42 s on 16 vCPUs (AMD EPYC).", "r²SCAN+rVV10 relaxation of a molecule in the DFT code, with the learned potential PET-MAD choosing the steps (2 atoms): 24 s on 8 vCPUs (AMD EPYC).", "r²SCAN+rVV10 single point of a molecule in the DFT code, with a search for lower electronic states (2 atoms): 29 s on 8 vCPUs (AMD EPYC).", "search for a layer's weakest molecule with the learned potential PET-MAD and D3(BJ) (169 atoms): 79 s on 16 vCPUs (AMD EPYC).", "rev-vdW-DF2 single point, with a search for lower electronic states, 6 runs (88 to 196 atoms): 717 to 2,458 s each on 16 vCPUs (AMD EPYC, Intel Xeon).", "optB88-vdW single point, with a search for lower electronic states, 6 runs (88 to 196 atoms): 853 to 2,172 s each on 16 vCPUs (AMD EPYC, Intel Xeon).", "RPBE single point, with a search for lower electronic states, 6 runs (88 to 196 atoms): 634 to 1,720 s each on 16 vCPUs (AMD EPYC, Intel Xeon).", "rev-vdW-DF2 single point of a molecule in the DFT code, with a search for lower electronic states (28 atoms): 109 s on 16 vCPUs (Intel Xeon).", "optB88-vdW single point of a molecule in the DFT code, with a search for lower electronic states (28 atoms): 103 s on 16 vCPUs (Intel Xeon).", "RPBE single point of a molecule in the DFT code, with a search for lower electronic states (28 atoms): 51 s on 16 vCPUs (Intel Xeon).", "rev-vdW-DF2 single point of a molecule in the DFT code, with a search for lower electronic states (2 atoms): 18 s on 8 vCPUs (AMD EPYC).", "optB88-vdW single point of a molecule in the DFT code, with a search for lower electronic states (2 atoms): 18 s on 8 vCPUs (AMD EPYC).", "RPBE single point of a molecule in the DFT code, with a search for lower electronic states (2 atoms): 11 s on 8 vCPUs (AMD EPYC).", "r²SCAN+rVV10 single point, with a search for lower electronic states, 3 runs (88 to 169 atoms): 833 to 2,272 s each on 32 vCPUs (AMD EPYC, Intel Xeon)."]}